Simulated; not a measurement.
{"series": "The ions of NbMeₙ, in the gas", "what_changes": "the number of Me ligands, n", "about": "These values are gathered from the members' own records, and the series may have further members that aren't given here. A pair of members is compared in the methods that have both. The methods disagree on it if two put it in opposite orders, each by more than any stated margin, and it's otherwise too close to tell if one is within that margin. Signs are counted likewise. A percentage is null where the mean size is within the margin. Agreement between methods doesn't show that they're right.", "quantities": [{"quantity": "the vertical ionisation energy, in eV", "methods_and_checks": ["Single points in PySCF, in a triple-zeta basis with diffuse functions (quadruple zeta for CCSD(T)), on ωB97X-D3(BJ) structures, with a shared spin–orbit shift and, unless the value is vertical, zero-point energy. A member may never have been made. The check that follows covers only the members that are marked as within it. On 24 measured vertical ionisation energies of transition metals' compounds (d⁰ and d¹⁰ halides and oxides, metallocenes and two carbonyls), ωB97M-V is off by a mean of 0.22 eV (2.3%), which passes the limit of 5% that was set beforehand, as do its trends."], "members": [{"member": "NbMe", "note": "In r²SCAN-D4, NbMe⁺ at the neutral's structure slid away from the electronic state that it started in.", "ωB97M-V": 6.67, "PBE0-D3(BJ)": 6.86, "r²SCAN-D4": 6.92, "B2GP-PLYP-D3(BJ)": 6.73, "CCSD(T)": 6.83}, {"member": "NbMe2", "ωB97M-V": 6.84, "PBE0-D3(BJ)": 6.9, "r²SCAN-D4": 6.87, "B2GP-PLYP-D3(BJ)": 6.84, "CCSD(T)": 6.92}, {"member": "NbMe3", "ωB97M-V": 6.95, "PBE0-D3(BJ)": 6.93, "r²SCAN-D4": 6.85, "B2GP-PLYP-D3(BJ)": 6.88, "CCSD(T)": 6.96}, {"member": "NbMe4", "ωB97M-V": 6.51, "PBE0-D3(BJ)": 6.42, "r²SCAN-D4": 6.26, "B2GP-PLYP-D3(BJ)": 6.37, "CCSD(T)": 6.47}, {"member": "NbMe5", "ωB97M-V": 9.01, "PBE0-D3(BJ)": 8.73, "r²SCAN-D4": 8.56, "B2GP-PLYP-D3(BJ)": 8.93, "CCSD(T)": 9.03}], "agreement": {"margin": 0.05, "all methods": {"on_each_member's_sign": {"agree": 5, "disagree": 0}, "on_each_pair's_order": {"agree": 7, "disagree": 1, "too_close_to_tell": 2}}, "PBE0-D3(BJ) against ωB97M-V": {"on_each_member's_sign": {"agree": 5, "disagree": 0}, "on_each_pair's_order": {"agree": 8, "disagree": 0, "too_close_to_tell": 2}, "mean_difference": -0.028, "mean_absolute_difference_as_percent_of_the_mean_size": 1.8, "mean_absolute_difference_in_changes_between_members_as_percent_of_their_mean_size": 20.6}, "r²SCAN-D4 against ωB97M-V": {"on_each_member's_sign": {"agree": 5, "disagree": 0}, "on_each_pair's_order": {"agree": 7, "disagree": 1, "too_close_to_tell": 2}, "mean_difference": -0.104, "mean_absolute_difference_as_percent_of_the_mean_size": 3.0, "mean_absolute_difference_in_changes_between_members_as_percent_of_their_mean_size": 31.8}, "B2GP-PLYP-D3(BJ) against ωB97M-V": {"on_each_member's_sign": {"agree": 5, "disagree": 0}, "on_each_pair's_order": {"agree": 9, "disagree": 0, "too_close_to_tell": 1}, "mean_difference": -0.046, "mean_absolute_difference_as_percent_of_the_mean_size": 1.0, "mean_absolute_difference_in_changes_between_members_as_percent_of_their_mean_size": 9.1}, "CCSD(T) against ωB97M-V": {"on_each_member's_sign": {"agree": 5, "disagree": 0}, "on_each_pair's_order": {"agree": 9, "disagree": 0, "too_close_to_tell": 1}, "mean_difference": 0.046, "mean_absolute_difference_as_percent_of_the_mean_size": 0.9, "mean_absolute_difference_in_changes_between_members_as_percent_of_their_mean_size": 8.9}}}, {"quantity": "the adiabatic ionisation energy, in eV", "methods_and_checks": ["Single points in PySCF, in a triple-zeta basis with diffuse functions (quadruple zeta for CCSD(T)), on ωB97X-D3(BJ) structures, with a shared spin–orbit shift and, unless the value is vertical, zero-point energy. A member may never have been made. Each ion has the lowest form that any start reached. Other isomers weren't searched for, and may lie lower. The check that follows covers only the members that are marked as within it. On 23 measured adiabatic ionisation energies of transition metals' compounds (small oxides, carbonyls, Cp compounds and three monofluorides), ωB97M-V is off by a mean of 0.22 eV (2.9%), which passes the limit of 5% that was set beforehand, as do its trends."], "members": [{"member": "NbMe", "ωB97M-V": 6.6, "PBE0-D3(BJ)": 6.76, "r²SCAN-D4": 6.79, "B2GP-PLYP-D3(BJ)": 6.63, "CCSD(T)": 6.69}, {"member": "NbMe2", "ωB97M-V": 6.64, "PBE0-D3(BJ)": 6.67, "r²SCAN-D4": 6.62, "B2GP-PLYP-D3(BJ)": 6.59, "CCSD(T)": 6.69}, {"member": "NbMe3", "ωB97M-V": 6.4, "PBE0-D3(BJ)": 6.36, "r²SCAN-D4": 6.28, "B2GP-PLYP-D3(BJ)": 6.33, "CCSD(T)": 6.44}, {"member": "NbMe4", "ωB97M-V": 6.22, "PBE0-D3(BJ)": 6.1, "r²SCAN-D4": 5.99, "B2GP-PLYP-D3(BJ)": 6.09, "CCSD(T)": 6.2}, {"member": "NbMe5", "ωB97M-V": 7.84, "PBE0-D3(BJ)": 7.71, "r²SCAN-D4": 7.6, "B2GP-PLYP-D3(BJ)": 7.81, "CCSD(T)": 7.96}], "agreement": {"margin": 0.05, "all methods": {"on_each_member's_sign": {"agree": 5, "disagree": 0}, "on_each_pair's_order": {"agree": 9, "disagree": 0, "too_close_to_tell": 1}}, "PBE0-D3(BJ) against ωB97M-V": {"on_each_member's_sign": {"agree": 5, "disagree": 0}, "on_each_pair's_order": {"agree": 9, "disagree": 0, "too_close_to_tell": 1}, "mean_difference": -0.02, "mean_absolute_difference_as_percent_of_the_mean_size": 1.4, "mean_absolute_difference_in_changes_between_members_as_percent_of_their_mean_size": 21.0}, "r²SCAN-D4 against ωB97M-V": {"on_each_member's_sign": {"agree": 5, "disagree": 0}, "on_each_pair's_order": {"agree": 9, "disagree": 0, "too_close_to_tell": 1}, "mean_difference": -0.084, "mean_absolute_difference_as_percent_of_the_mean_size": 2.4, "mean_absolute_difference_in_changes_between_members_as_percent_of_their_mean_size": 30.7}, "B2GP-PLYP-D3(BJ) against ωB97M-V": {"on_each_member's_sign": {"agree": 5, "disagree": 0}, "on_each_pair's_order": {"agree": 9, "disagree": 0, "too_close_to_tell": 1}, "mean_difference": -0.05, "mean_absolute_difference_as_percent_of_the_mean_size": 0.9, "mean_absolute_difference_in_changes_between_members_as_percent_of_their_mean_size": 10.3}, "CCSD(T) against ωB97M-V": {"on_each_member's_sign": {"agree": 5, "disagree": 0}, "on_each_pair's_order": {"agree": 9, "disagree": 0, "too_close_to_tell": 1}, "mean_difference": 0.056, "mean_absolute_difference_as_percent_of_the_mean_size": 0.9, "mean_absolute_difference_in_changes_between_members_as_percent_of_their_mean_size": 9.5}}}, {"quantity": "the adiabatic electron affinity, in eV", "methods_and_checks": ["Single points in PySCF, in a triple-zeta basis with diffuse functions (quadruple zeta for CCSD(T)), on ωB97X-D3(BJ) structures, with a shared spin–orbit shift and, unless the value is vertical, zero-point energy. A member may never have been made. Each ion has the lowest form that any start reached. Other isomers weren't searched for, and may lie lower. The check that follows covers only the members that are marked as within it. On 36 measured adiabatic electron affinities of transition metals' compounds (mostly oxides and carbonyls, with only two halides), ωB97M-V is off by a mean of 0.20 eV (9.8%), which passes the limit of 12% that was set beforehand, as do its trends."], "members": [{"member": "NbMe", "note": "The methods disagree on the spin of NbMe⁻: the sextet is lower in PBE0-D3(BJ) and r²SCAN-D4, by up to 0.17 eV. The relaxed NbMe⁻ is taken as the quartet in every method. In the reference determinant of B2GP-PLYP-D3(BJ), NbMe⁻ is a mixture of spins (⟨S²⟩ is 4.17, against 3.75 for a pure quartet), which makes B2GP-PLYP-D3(BJ) less sure.", "ωB97M-V": 0.67, "PBE0-D3(BJ)": 0.49, "r²SCAN-D4": 0.49, "B2GP-PLYP-D3(BJ)": 0.59, "CCSD(T)": 0.81}, {"member": "NbMe2", "note": "The triplet of NbMe2⁻ lies too close to its quintet to be sure of its spin.", "ωB97M-V": 0.58, "PBE0-D3(BJ)": 0.65, "r²SCAN-D4": 0.7, "B2GP-PLYP-D3(BJ)": 0.54, "CCSD(T)": 0.66}, {"member": "NbMe3", "ωB97M-V": 0.71, "PBE0-D3(BJ)": 0.72, "r²SCAN-D4": 0.74, "B2GP-PLYP-D3(BJ)": 0.66, "CCSD(T)": 0.76}, {"member": "NbMe4", "ωB97M-V": 0.74, "PBE0-D3(BJ)": 0.68, "r²SCAN-D4": 0.66, "B2GP-PLYP-D3(BJ)": 0.66, "CCSD(T)": 0.77}, {"member": "NbMe5", "ωB97M-V": 0.96, "PBE0-D3(BJ)": 0.82, "r²SCAN-D4": 0.75, "B2GP-PLYP-D3(BJ)": 0.81, "CCSD(T)": 0.96}], "agreement": {"margin": 0.05, "all methods": {"on_each_member's_sign": {"agree": 5, "disagree": 0}, "on_each_pair's_order": {"agree": 2, "disagree": 1, "too_close_to_tell": 7}}, "PBE0-D3(BJ) against ωB97M-V": {"on_each_member's_sign": {"agree": 5, "disagree": 0}, "on_each_pair's_order": {"agree": 6, "disagree": 1, "too_close_to_tell": 3}, "mean_difference": -0.06, "mean_absolute_difference_as_percent_of_the_mean_size": 12.6, "mean_absolute_difference_in_changes_between_members_as_percent_of_their_mean_size": 78.3}, "r²SCAN-D4 against ωB97M-V": {"on_each_member's_sign": {"agree": 5, "disagree": 0}, "on_each_pair's_order": {"agree": 3, "disagree": 1, "too_close_to_tell": 6}, "mean_difference": -0.064, "mean_absolute_difference_as_percent_of_the_mean_size": 16.9, "mean_absolute_difference_in_changes_between_members_as_percent_of_their_mean_size": 104.8}, "B2GP-PLYP-D3(BJ) against ωB97M-V": {"on_each_member's_sign": {"agree": 5, "disagree": 0}, "on_each_pair's_order": {"agree": 7, "disagree": 0, "too_close_to_tell": 3}, "mean_difference": -0.08, "mean_absolute_difference_as_percent_of_the_mean_size": 10.9, "mean_absolute_difference_in_changes_between_members_as_percent_of_their_mean_size": 30.1}, "CCSD(T) against ωB97M-V": {"on_each_member's_sign": {"agree": 5, "disagree": 0}, "on_each_pair's_order": {"agree": 7, "disagree": 0, "too_close_to_tell": 3}, "mean_difference": 0.06, "mean_absolute_difference_as_percent_of_the_mean_size": 8.2, "mean_absolute_difference_in_changes_between_members_as_percent_of_their_mean_size": 39.8}}}, {"quantity": "the peak of the total cross section for ionisation by electrons, in Å²", "methods_and_checks": ["The binary-encounter-Bethe (BEB) model, on PySCF's Hartree–Fock orbitals with its threshold moved to DFT's ionisation energy, or on G₀W₀'s levels from ωB97X-D3(BJ). Both have core potentials beyond Ne. On 1 measured peak cross section of a transition metal's compound, BEB on Hartree–Fock's levels is off by 0.30 Å² (2.0%), but that is too few to judge."], "members": [{"member": "NbMe", "BEB on Hartree–Fock's levels": 9.77, "BEB on G₀W₀'s levels": 11.4}, {"member": "NbMe2", "BEB on Hartree–Fock's levels": 12.3, "BEB on G₀W₀'s levels": 14.0}, {"member": "NbMe3", "BEB on Hartree–Fock's levels": 14.9, "BEB on G₀W₀'s levels": 17.0}, {"member": "NbMe4", "BEB on Hartree–Fock's levels": 17.6, "BEB on G₀W₀'s levels": 20.1}, {"member": "NbMe5", "BEB on Hartree–Fock's levels": 20.6, "BEB on G₀W₀'s levels": 23.3}], "agreement": {"BEB on G₀W₀'s levels against BEB on Hartree–Fock's levels": {"on_each_member's_sign": {"agree": 5, "disagree": 0}, "on_each_pair's_order": {"agree": 10, "disagree": 0}, "mean_difference": 2.13, "mean_absolute_difference_as_percent_of_the_mean_size": 14.1, "mean_absolute_difference_in_changes_between_members_as_percent_of_their_mean_size": 10.9}}}, {"quantity": "the mean static electronic polarisability, in Å³", "methods_and_checks": ["ωB97M-V without its VV10 term, in PySCF, with all electrons in x2c-TZVPPall and diffuse functions. The polarisability is the electronic part alone, from the dipole in small static fields. The check that follows covers only the members that are marked as within it. On 16 measured polarisabilities (of hydrides, halides, three metallocenes and OsO4), ωB97M-V is off by a mean of 0.31 Å³ (3.6%), which passes the limit of 6% that was set beforehand, as do its trends."], "members": [{"member": "NbMe", "ωB97M-V": 14.9}, {"member": "NbMe2", "ωB97M-V": 13.6}, {"member": "NbMe3", "ωB97M-V": 14.1}, {"member": "NbMe4", "ωB97M-V": 15.4}, {"member": "NbMe5", "ωB97M-V": 17.8}]}]}